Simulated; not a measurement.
{"formula": "LaPt5", "space_group": "P6/mmm", "property": "optical response and colour of a metal", "method": {"name": "r²SCAN", "program": "dft", "known_error": "In our tests on 21 metals, its reflectance near 633 nm missed the measured one by 4 percentage points in the median, but by 19 to 28 in copper, TiN and AuAl₂, and in an earlier test by 38 in VN."}, "notes": ["The spectrum is that of independent particles, without local fields or spin–orbit coupling. The free electrons' damping isn't calculated, but taken as 0.1 eV. The transitions between bands are smeared by 0.1 eV, and their lifetimes, which would smooth peaks and dips, are left out.", "A reflectance is a flat surface's at normal incidence, and the colour is that of its mirror reflection in daylight. They and ε are means over polarisations. The film is free-standing and has that mean ε, and the sunlight is AM1.5G. The sphere is far smaller than the wavelength, and a value for a range is a mean over photon energy.", "r²SCAN misplaces the f levels of La, so the transitions from or to them are unreliable.", "The lowest plasmon is taken as the first energy at which ε₁ rises through zero with an ε₂ under 2, or under 5 if that zero is sharp."], "values": {"unscreened_plasma_energy_of_free_electrons_eV": 5.0, "least_unscreened_plasma_energy_over_polarisations_eV": 4.26, "polarisation_of_plasmon_and_onset": "along c", "lowest_plasmon_eV": null, "interband_onset_eV": null, "reflectance_percent": {"450 nm": 58, "550 nm": 66, "633 nm": 63, "650 nm": 63}, "permittivity_at_633_nm": {"ε1": -6.2, "ε2": 26}, "interband_ε2": {"0.5 eV": 46, "0.75 eV": 36, "1 eV": 46, "1.25 eV": 40, "1.5 eV": 32, "2 eV": 26, "3 eV": 15, "5 eV": 7.4}, "plasmonic_quality_−ε1/ε2_at_633_nm": 0.23, "colour_CIELAB": {"L*": 84, "a*": -3, "b*": 5, "C*": 6}, "sunlight_absorbed_by_an_opaque_piece_percent": 35, "daylight_through_a_10_nm_film_percent": 18, "width_of_hyperbolic_range_eV": 0.0, "absorption_of_a_small_sphere_in_water_um2_per_um3": {"400 to 700 nm": 13, "700 to 1350 nm": 3.9}, "mean_interband_ε2_from_800_to_2500_nm": 40}, "structure": {"cell": {"a": 5.419, "c": 4.405}, "sites": [["La", "1a", 0, 0, 0], ["Pt", "2c", "1/3", "2/3", 0], ["Pt", "3g", 0.5, 0, 0.5]], "relaxed_in": "r²SCAN", "starting_structure": "a measured one from the Crystallography Open Database"}, "ground_state": {"method": "r²SCAN", "program": "dft", "energy_above_hull_meV_per_atom": 0, "magnetic_order": "none"}, "notes_on_the_results": {"notes": ["The DFT code found the electrons' ground state again for the spectrum, with its own PAW datasets, at the structure that an earlier build had relaxed. The spectrum's ε₁ includes, at each photon energy, the part from the empty bands above those that are summed, and from the atoms' cores where their datasets allow that.", "The free electrons' plasma energy is 5.00 eV (4.3 across c and 6.2 along c). The plasmon is given for light polarised along c, where the crystal conducts best. That polarisation's ε₁ first rises through zero at 6.80 eV, but with an ε₂ of 3.0 that is too damped to count as a plasmon. With such a loss a zero counts only if its width is under a fifth of its energy, and this one's is 1.73 eV. That polarisation has no plasmon up to 24 eV.", "Up to 8 eV, the mean ε₂ of the transitions between bands has a local peak of 49 at 1.1 eV. For light polarised along c, the ε₂ of the transitions between bands is already over 1 at 0.3 eV, the lowest energy that is looked at, so no onset is given.", "At 633 nm, by axis, ε is 2.0 + 26i across c and −23 + 26i along c. Depending on the polarisation, it reflects 57% across c and 76% along c, a contrast of 19 points.", "The absorption of a small sphere of it in water has no strong, clear peak between 0.5 and 5 eV, but rises to 71 μm² per μm³ by 5 eV. The sphere's plasmon needs ε₁ near −3.5 and a small ε₂.", "From 1.45 eV to 2.13 eV, ε₁ is negative for one polarisation and positive for another, and that is the widest of several such stretches. But to count as hyperbolic it has to be larger in size than ε₂ in both, and no such range is 0.05 eV wide. Within that stretch it comes nearest at 1.76 eV, where ε is 3.3 + 26i across c and −20 + 33i along c."]}, "run_times": {"this_property": ["r²SCAN single point with independent-particle optics (6 atoms, 640 k-points, 72 empty bands, k·p interpolation between the k-points): 27 s on 16 vCPUs (Intel Xeon)."]}}